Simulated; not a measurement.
{"formula": "Co3Al3Si4", "space_group": "Im-3m", "property": "Raman spectrum", "method": {"name": "harmonic modes at Γ, from force constants by perturbation theory in r²SCAN", "program": "The DFT code, with our own scripts for the modes and their symmetries", "known_error": "In our tests on 8 metals, half of 23 measured Raman lines were met within 2.1%, but three were 13 to 15% off."}, "notes": ["Only a few kinds of bond are examined in naming a mode's motion, so it may also stretch others.", "The lines' areas aren't calculated.", "The k-points can move a metal's low modes far: in our tests a denser mesh raised one by half in one metal, and made a large imaginary one real in another.", "The remaining notes are on the crystal's structure and ground state.", "r²SCAN puts the magnetic metals Cr, Fe and Co too low in energy beside many of their compounds, so one that has been made can seem unstable, most of all where that element is among its competing phases."], "caution": "Some of these results are doubtful; see the notes after them.", "values": {"lines_allowed_by_symmetry": 9, "strongest_line_cm-1": null, "strongest_line_percent_of_area": null, "strongest_line_efficiency_1e-9_per_cm_per_sr": null, "total_efficiency_1e-9_per_cm_per_sr": null, "lines": [{"frequency_cm-1": 224, "symmetry": "Eg", "kinetic_energy_and_motion": "Co 72%, Si 21%"}, {"frequency_cm-1": 227, "symmetry": "T2g", "kinetic_energy_and_motion": "Al 54%, Si 26%, Co 20%"}, {"frequency_cm-1": 276, "symmetry": "T2g", "kinetic_energy_and_motion": "Si 76%"}, {"frequency_cm-1": 296, "symmetry": "T2g", "kinetic_energy_and_motion": "Co 58%, Al 35%"}, {"frequency_cm-1": 320, "symmetry": "A1g", "kinetic_energy_and_motion": "Co 98%; stretches Co–Si"}, {"frequency_cm-1": 345, "symmetry": "T2g", "kinetic_energy_and_motion": "Si 90%; stretches Co–Si"}, {"frequency_cm-1": 366, "symmetry": "Eg", "kinetic_energy_and_motion": "Si 73%, Al 17%; stretches Co–Si"}, {"frequency_cm-1": 417, "symmetry": "Eg", "kinetic_energy_and_motion": "Al 76%, Co 18%"}, {"frequency_cm-1": 418, "symmetry": "A1g", "kinetic_energy_and_motion": "Si 98%"}], "optical_modes_by_where_symmetry_allows_them": {"Raman": "2A1g + 3Eg + 4T2g", "infrared": "5T1u", "neither Raman nor infrared": "A2g + A2u + Eu + 3T1g + 3T2u"}}, "structure": {"cell": {"a": 8.037}, "sites": [["Co", "12e", 0.3349, 0, 0], ["Al", "12d", 0.25, 0, 0.5], ["Si", "16f", 0.1608, 0.1608, 0.1608]], "relaxed_in": "r²SCAN", "starting_structure": "a calculated one from the Materials Project"}, "ground_state": {"method": "r²SCAN", "program": "dft", "energy_above_hull_meV_per_atom": 41, "magnetic_order": "none"}, "notes_on_the_results": {"notes": ["In r²SCAN the crystal has no gap, so any laser would be in resonance.", "A separate calculation of its harmonic spectrum, by frozen waves, found no imaginary mode at its own wavevectors."]}, "run_times": {"this_property": ["r²SCAN DFPT Γ-point phonons with their ground state (20 atoms, 7×7×7 k-mesh): 26 min on 16 vCPUs (Intel Xeon)."]}}